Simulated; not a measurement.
{"formula": "LaSc8", "space_group": "I4/mmm", "property": "orbital make-up of the electronic states", "method": {"name": "r²SCAN, with Löwdin's projections of the states", "program": "our DFT code", "known_error": "In our tests on 61 crystals, our DFT code and VASP agreed within 0.05 eV on a centre and 1 point on a share nine times in ten, but another choice of orbitals often changes a share by 10 to 60% of itself, and typically moves a centre by 0.1 eV, or by 0.3 for an early metal's d and 0.7 for a metal's p."}, "notes": ["Our DFT code projects the states on free atoms' orbitals, made orthogonal by Löwdin's method, and our own script averages over energy, so counts and shares are approximate.", "A shell's centre is the mean energy of the middle 80% of its filled states, over all its element's atoms, and its marks are the means around their 10% and 90% points. Its count includes its share of the bonds, so a formally empty shell has one too.", "Energies are from the Fermi level, and states are counted down to −12 eV, or −17 for La 5d and Sc 3d. A shell may have gaps between its marks, so its centre is a mean and needn't be a level. Weight in a distant band can pull a mark far out, and the centre too.", "Densities of states are of both spins, and are converged to about 5%, except beside narrow peaks and in dips. Those at the Fermi level are averaged over about 0.1 eV, so beside a steep edge they take in its tail.", "The rest of the states lies in shells that aren't named, such as most elements' outer s, or in no orbital, as between the atoms. Most metals' empty p shells aren't projected on, so their neighbours' counts and shares take in part of that weight.", "The d shells of La and Sc are wide enough to take in part of the neighbours' states, so their weight in the filled states and at the Fermi level can be too high.", "The f shell of La is empty in the free atom, so its count is mixed in from other states, and its weight in the filled states and at the Fermi level depends much on the projection.", "The remaining notes are on the crystal's structure and ground state.", "r²SCAN can give a metal moments that are too large, or that the real one lacks, and can choose the wrong order."], "caution": "The crystal's structure or ground state is in some doubt; see the notes after the results.", "values": {"filled_shells": {"La 5d": {"electrons_per_atom": 3.0, "centre_eV": -1.15, "lower_mark_eV": -2.3, "upper_mark_eV": -0.2}, "La 4f": {"electrons_per_atom": 0.1, "centre_eV": -0.52, "lower_mark_eV": -1.3, "upper_mark_eV": -0.1}, "Sc 3d": {"electrons_per_atom": 1.8, "centre_eV": -0.89, "lower_mark_eV": -2.0, "upper_mark_eV": -0.2}}, "states_at_the_fermi_level_per_eV_per_atom": 1.16, "mean_states_per_eV_per_atom_in_ranges_from_the_fermi_level": {"−1.5 to 0 eV": 1.21, "−0.3 to 0 eV": 1.2, "0 to 0.3 eV": 1.47, "0 to 1.5 eV": 1.77}, "shares_at_the_fermi_level_percent": {"Sc 3d": 76, "La 5d": 11, "La 4f": 1, "the rest": 12}, "states_at_the_fermi_level_per_eV_per_atom_of_its_element": {"La 5d": 1.17, "La 4f": 0.12, "Sc 3d": 0.98}}, "structure": {"cell": {"a": 10.536, "c": 4.272}, "sites": [["La", "2a", 0, 0, 0], ["Sc", "8h", 0.3251, 0.3251, 0], ["Sc", "8i", 0.3359, 0, 0]], "relaxed_in": "r²SCAN", "starting_structure": "a calculated one from the Alexandria database"}, "ground_state": {"method": "r²SCAN", "program": "our DFT code", "energy_above_hull_meV_per_atom": 99, "magnetic_order": "antiferromagnetic"}, "notes_on_the_results": {"notes": ["Within 1.5 eV of the Fermi level the density of states, per eV and atom and averaged over about 0.1 eV, is highest (2.49) at +1.05 eV. It stays above half of that from +0.03 to +1.48 eV. Within 1.5 eV of the Fermi level it is lowest (0.85) at −1.20 eV.", "The remaining notes are on the crystal's structure and ground state.", "In its magnetic order, a distortion shifts atoms by up to 0.06 Å, which is averaged out in the structure that is given."]}, "run_times": {"this_property": ["Our DFT code, r²SCAN single point with density of states (36 atoms, 75 k-points, 360-point k-mesh for the density of states, spin-polarised): 17 min on 16 vCPUs (AMD EPYC)."]}}